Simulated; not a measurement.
{"series": "A free film of a compound in the phase monoclinic (P2₁/c) with (011) faces, 8 layers of cations thick, at its crystal's own lattice, with 1 × (3 O replaced by 2 N) on each face of the cell", "what_changes": "the compound", "about": "These values are gathered from the members' own records, and the series may have further members that aren't given here. A pair of members is compared in the methods that have both. The methods disagree on it if two put it in opposite orders, each by more than any stated margin, and it's otherwise too close to tell if one is within that margin. Signs are counted likewise. A percentage is null where the mean size is within the margin. Agreement between methods doesn't show that they're right.", "quantities": [{"quantity": "the mean surface energy of its two faces, against free NH3 and H2O at 0 K, in J/m²", "methods_and_checks": ["Single points, in VASP unless another code is named, on r²SCAN+rVV10 structures that the learned potential PET-MAD searched, at 0 K with static nuclei. One-shot HSE06 is HSE06's energy and levels on r²SCAN+rVV10's orbitals, without self-consistency. It hasn't been checked against measurements. A search with twice the effort, from another seed, found a lower form, by over 0.02 J/m², in 3 of 34 films with an ending or moved ions that keep their phase. The largest gain was 0.09 J/m², or 8% of their mean surface energy. The records give the forms so found, but a film with no such start may have missed as much."], "members": [{"member": "HfO2", "r²SCAN+rVV10": 4.137, "r²SCAN": 3.86, "PBEsol": 3.508, "LDA": 3.887, "one-shot HSE06": 3.513, "HSE06": 3.504}, {"member": "ZrO2", "r²SCAN+rVV10": 3.856, "r²SCAN": 3.6, "PBEsol": 3.291, "LDA": 3.674, "one-shot HSE06": 3.319, "HSE06": 3.321}, {"member": "Hf0.5Zr0.5O2", "r²SCAN+rVV10": 3.994, "r²SCAN": 3.727, "PBEsol": 3.398, "LDA": 3.779, "one-shot HSE06": 3.414, "HSE06": 3.411}], "agreement": {"margin": 0.02, "all methods": {"on_each_member's_sign": {"agree": 3, "disagree": 0}, "on_each_pair's_order": {"agree": 3, "disagree": 0}}, "r²SCAN against r²SCAN+rVV10": {"on_each_member's_sign": {"agree": 3, "disagree": 0}, "on_each_pair's_order": {"agree": 3, "disagree": 0}, "mean_difference": -0.267, "mean_absolute_difference_as_percent_of_the_mean_size": 6.7, "mean_absolute_difference_in_changes_between_members_as_percent_of_their_mean_size": 7.5}, "PBEsol against r²SCAN+rVV10": {"on_each_member's_sign": {"agree": 3, "disagree": 0}, "on_each_pair's_order": {"agree": 3, "disagree": 0}, "mean_difference": -0.597, "mean_absolute_difference_as_percent_of_the_mean_size": 14.9, "mean_absolute_difference_in_changes_between_members_as_percent_of_their_mean_size": 22.8}, "LDA against r²SCAN+rVV10": {"on_each_member's_sign": {"agree": 3, "disagree": 0}, "on_each_pair's_order": {"agree": 3, "disagree": 0}, "mean_difference": -0.216, "mean_absolute_difference_as_percent_of_the_mean_size": 5.4, "mean_absolute_difference_in_changes_between_members_as_percent_of_their_mean_size": 24.2}, "one-shot HSE06 against r²SCAN+rVV10": {"on_each_member's_sign": {"agree": 3, "disagree": 0}, "on_each_pair's_order": {"agree": 3, "disagree": 0}, "mean_difference": -0.58, "mean_absolute_difference_as_percent_of_the_mean_size": 14.5, "mean_absolute_difference_in_changes_between_members_as_percent_of_their_mean_size": 31.0}, "HSE06 against r²SCAN+rVV10": {"on_each_member's_sign": {"agree": 3, "disagree": 0}, "on_each_pair's_order": {"agree": 3, "disagree": 0}, "mean_difference": -0.584, "mean_absolute_difference_as_percent_of_the_mean_size": 14.6, "mean_absolute_difference_in_changes_between_members_as_percent_of_their_mean_size": 34.9}}}, {"quantity": "the film's energy over the compound's usual crystal, against free NH3 and H2O at 0 K, in meV per cation", "methods_and_checks": ["Single points, in VASP unless another code is named, on r²SCAN+rVV10 structures that the learned potential PET-MAD searched, at 0 K with static nuclei. One-shot HSE06 is HSE06's energy and levels on r²SCAN+rVV10's orbitals, without self-consistency. It hasn't been checked against measurements. A search with twice the effort, from another seed, found a lower form, by over 0.02 J/m², in 3 of 34 films with an ending or moved ions that keep their phase. The largest gain was 0.09 J/m², or 8% of their mean surface energy. The records give the forms so found, but a film with no such start may have missed as much."], "members": [{"member": "HfO2", "r²SCAN+rVV10": 1203.1, "r²SCAN": 1122.4, "PBEsol": 1020.0, "LDA": 1130.3, "one-shot HSE06": 1021.7, "HSE06": 1018.9}, {"member": "ZrO2", "r²SCAN+rVV10": 1141.2, "r²SCAN": 1065.5, "PBEsol": 974.1, "LDA": 1087.2, "one-shot HSE06": 982.2, "HSE06": 982.9}, {"member": "Hf0.5Zr0.5O2", "r²SCAN+rVV10": 1171.3, "r²SCAN": 1093.1, "PBEsol": 996.7, "LDA": 1108.4, "one-shot HSE06": 1001.4, "HSE06": 1000.4}], "agreement": {"margin": 3.0, "all methods": {"on_each_member's_sign": {"agree": 3, "disagree": 0}, "on_each_pair's_order": {"agree": 3, "disagree": 0}}, "r²SCAN against r²SCAN+rVV10": {"on_each_member's_sign": {"agree": 3, "disagree": 0}, "on_each_pair's_order": {"agree": 3, "disagree": 0}, "mean_difference": -78.2, "mean_absolute_difference_as_percent_of_the_mean_size": 6.7, "mean_absolute_difference_in_changes_between_members_as_percent_of_their_mean_size": 8.1}, "PBEsol against r²SCAN+rVV10": {"on_each_member's_sign": {"agree": 3, "disagree": 0}, "on_each_pair's_order": {"agree": 3, "disagree": 0}, "mean_difference": -175.0, "mean_absolute_difference_as_percent_of_the_mean_size": 14.9, "mean_absolute_difference_in_changes_between_members_as_percent_of_their_mean_size": 25.8}, "LDA against r²SCAN+rVV10": {"on_each_member's_sign": {"agree": 3, "disagree": 0}, "on_each_pair's_order": {"agree": 3, "disagree": 0}, "mean_difference": -63.2, "mean_absolute_difference_as_percent_of_the_mean_size": 5.4, "mean_absolute_difference_in_changes_between_members_as_percent_of_their_mean_size": 30.4}, "one-shot HSE06 against r²SCAN+rVV10": {"on_each_member's_sign": {"agree": 3, "disagree": 0}, "on_each_pair's_order": {"agree": 3, "disagree": 0}, "mean_difference": -170.0, "mean_absolute_difference_as_percent_of_the_mean_size": 14.5, "mean_absolute_difference_in_changes_between_members_as_percent_of_their_mean_size": 36.2}, "HSE06 against r²SCAN+rVV10": {"on_each_member's_sign": {"agree": 3, "disagree": 0}, "on_each_pair's_order": {"agree": 3, "disagree": 0}, "mean_difference": -171.0, "mean_absolute_difference_as_percent_of_the_mean_size": 14.6, "mean_absolute_difference_in_changes_between_members_as_percent_of_their_mean_size": 41.8}}}, {"quantity": "the film's gap, in eV", "methods_and_checks": ["Single points, in VASP unless another code is named, on r²SCAN+rVV10 structures that the learned potential PET-MAD searched, at 0 K with static nuclei. One-shot HSE06 is HSE06's energy and levels on r²SCAN+rVV10's orbitals, without self-consistency. The crystals' ionisation energies in HSE06, one-shot or self-consistent, against 9 from photoemission on oxides and GaN: 7% off on average (our mark is 10%), and 3 are too large in size; the changes between them are 71% off (mark 50%), and 24 of 27 go the right way. This missed our marks. A search with twice the effort, from another seed, found a lower form, by over 0.02 J/m², in 3 of 34 films with an ending or moved ions that keep their phase. The largest gain was 0.09 J/m², or 8% of their mean surface energy. The records give the forms so found, but a film with no such start may have missed as much. One-shot gaps are wider than self-consistent ones by 10% in TiO2, 32% in CeO2, and within 5% of them in our other compounds that had both."], "members": [{"member": "HfO2", "r²SCAN+rVV10": 3.77, "one-shot HSE06": 4.65, "HSE06": 4.53}, {"member": "ZrO2", "r²SCAN+rVV10": 3.83, "one-shot HSE06": 4.74, "HSE06": 4.6}, {"member": "Hf0.5Zr0.5O2", "r²SCAN+rVV10": 3.78, "one-shot HSE06": 4.65, "HSE06": 4.53}], "agreement": {"margin": 0.05, "all methods": {"on_each_member's_sign": {"agree": 3, "disagree": 0}, "on_each_pair's_order": {"agree": 1, "disagree": 0, "too_close_to_tell": 2}}, "one-shot HSE06 against r²SCAN+rVV10": {"on_each_member's_sign": {"agree": 3, "disagree": 0}, "on_each_pair's_order": {"agree": 1, "disagree": 0, "too_close_to_tell": 2}, "mean_difference": 0.887, "mean_absolute_difference_as_percent_of_the_mean_size": 23.4, "mean_absolute_difference_in_changes_between_members_as_percent_of_their_mean_size": null}, "HSE06 against r²SCAN+rVV10": {"on_each_member's_sign": {"agree": 3, "disagree": 0}, "on_each_pair's_order": {"agree": 1, "disagree": 0, "too_close_to_tell": 2}, "mean_difference": 0.76, "mean_absolute_difference_as_percent_of_the_mean_size": 20.0, "mean_absolute_difference_in_changes_between_members_as_percent_of_their_mean_size": null}}}, {"quantity": "the crystal's ionisation energy through the film's faces, as their mean, in eV", "methods_and_checks": ["Single points, in VASP unless another code is named, on r²SCAN+rVV10 structures that the learned potential PET-MAD searched, at 0 K with static nuclei. One-shot HSE06 is HSE06's energy and levels on r²SCAN+rVV10's orbitals, without self-consistency. The crystals' ionisation energies in HSE06, one-shot or self-consistent, against 9 from photoemission on oxides and GaN: 7% off on average (our mark is 10%), and 3 are too large in size; the changes between them are 71% off (mark 50%), and 24 of 27 go the right way. This missed our marks. A search with twice the effort, from another seed, found a lower form, by over 0.02 J/m², in 3 of 34 films with an ending or moved ions that keep their phase. The largest gain was 0.09 J/m², or 8% of their mean surface energy. The records give the forms so found, but a film with no such start may have missed as much. One-shot gaps are wider than self-consistent ones by 10% in TiO2, 32% in CeO2, and within 5% of them in our other compounds that had both."], "members": [{"member": "HfO2", "r²SCAN+rVV10": 5.35, "one-shot HSE06": 6.08, "HSE06": 5.92}, {"member": "ZrO2", "r²SCAN+rVV10": 5.32, "one-shot HSE06": 6.05, "HSE06": 5.88}, {"member": "Hf0.5Zr0.5O2", "r²SCAN+rVV10": 5.33, "one-shot HSE06": 6.07, "HSE06": 5.9}], "agreement": {"margin": 0.05, "all methods": {"on_each_member's_sign": {"agree": 3, "disagree": 0}, "on_each_pair's_order": {"agree": 0, "disagree": 0, "too_close_to_tell": 3}}, "one-shot HSE06 against r²SCAN+rVV10": {"on_each_member's_sign": {"agree": 3, "disagree": 0}, "on_each_pair's_order": {"agree": 0, "disagree": 0, "too_close_to_tell": 3}, "mean_difference": 0.733, "mean_absolute_difference_as_percent_of_the_mean_size": 13.8, "mean_absolute_difference_in_changes_between_members_as_percent_of_their_mean_size": null}, "HSE06 against r²SCAN+rVV10": {"on_each_member's_sign": {"agree": 3, "disagree": 0}, "on_each_pair's_order": {"agree": 0, "disagree": 0, "too_close_to_tell": 3}, "mean_difference": 0.567, "mean_absolute_difference_as_percent_of_the_mean_size": 10.6, "mean_absolute_difference_in_changes_between_members_as_percent_of_their_mean_size": null}}}, {"quantity": "the energy of the change from the bare film, against free NH3 and H2O at 0 K, in eV for each (3 O replaced by 2 N)", "methods_and_checks": ["Single points, in VASP unless another code is named, on r²SCAN+rVV10 structures that the learned potential PET-MAD searched, at 0 K with static nuclei. One-shot HSE06 is HSE06's energy and levels on r²SCAN+rVV10's orbitals, without self-consistency. It hasn't been checked against measurements. A search with twice the effort, from another seed, found a lower form, by over 0.02 J/m², in 3 of 34 films with an ending or moved ions that keep their phase. The largest gain was 0.09 J/m², or 8% of their mean surface energy. The records give the forms so found, but a film with no such start may have missed as much."], "members": [{"member": "HfO2", "r²SCAN+rVV10": 5.01, "r²SCAN": 4.903, "PBEsol": 4.358, "LDA": 4.78, "one-shot HSE06": 4.418, "HSE06": 4.406}, {"member": "ZrO2", "r²SCAN+rVV10": 4.865, "r²SCAN": 4.761, "PBEsol": 4.264, "LDA": 4.699, "one-shot HSE06": 4.339, "HSE06": 4.345}, {"member": "Hf0.5Zr0.5O2", "r²SCAN+rVV10": 4.94, "r²SCAN": 4.835, "PBEsol": 4.316, "LDA": 4.744, "one-shot HSE06": 4.382, "HSE06": 4.379}], "agreement": {"margin": 0.03, "all methods": {"on_each_member's_sign": {"agree": 3, "disagree": 0}, "on_each_pair's_order": {"agree": 2, "disagree": 0, "too_close_to_tell": 1}}, "r²SCAN against r²SCAN+rVV10": {"on_each_member's_sign": {"agree": 3, "disagree": 0}, "on_each_pair's_order": {"agree": 3, "disagree": 0}, "mean_difference": -0.105, "mean_absolute_difference_as_percent_of_the_mean_size": 2.1, "mean_absolute_difference_in_changes_between_members_as_percent_of_their_mean_size": 2.1}, "PBEsol against r²SCAN+rVV10": {"on_each_member's_sign": {"agree": 3, "disagree": 0}, "on_each_pair's_order": {"agree": 3, "disagree": 0}, "mean_difference": -0.626, "mean_absolute_difference_as_percent_of_the_mean_size": 12.7, "mean_absolute_difference_in_changes_between_members_as_percent_of_their_mean_size": 35.2}, "LDA against r²SCAN+rVV10": {"on_each_member's_sign": {"agree": 3, "disagree": 0}, "on_each_pair's_order": {"agree": 3, "disagree": 0}, "mean_difference": -0.197, "mean_absolute_difference_as_percent_of_the_mean_size": 4.0, "mean_absolute_difference_in_changes_between_members_as_percent_of_their_mean_size": 44.1}, "one-shot HSE06 against r²SCAN+rVV10": {"on_each_member's_sign": {"agree": 3, "disagree": 0}, "on_each_pair's_order": {"agree": 3, "disagree": 0}, "mean_difference": -0.559, "mean_absolute_difference_as_percent_of_the_mean_size": 11.3, "mean_absolute_difference_in_changes_between_members_as_percent_of_their_mean_size": 45.5}, "HSE06 against r²SCAN+rVV10": {"on_each_member's_sign": {"agree": 3, "disagree": 0}, "on_each_pair's_order": {"agree": 2, "disagree": 0, "too_close_to_tell": 1}, "mean_difference": -0.562, "mean_absolute_difference_as_percent_of_the_mean_size": 11.4, "mean_absolute_difference_in_changes_between_members_as_percent_of_their_mean_size": 57.9}}}, {"quantity": "the mean surface stress, in N/m", "methods_and_checks": ["Single points, in VASP unless another code is named, on r²SCAN+rVV10 structures that the learned potential PET-MAD searched, at 0 K with static nuclei. One-shot HSE06 is HSE06's energy and levels on r²SCAN+rVV10's orbitals, without self-consistency. It hasn't been checked against measurements. A search with twice the effort, from another seed, found a lower form, by over 0.02 J/m², in 3 of 34 films with an ending or moved ions that keep their phase. The largest gain was 0.09 J/m², or 8% of their mean surface energy. The records give the forms so found, but a film with no such start may have missed as much."], "members": [{"member": "HfO2", "r²SCAN+rVV10": 0.67}, {"member": "ZrO2", "r²SCAN+rVV10": 0.36}, {"member": "Hf0.5Zr0.5O2", "r²SCAN+rVV10": 0.49}]}]}